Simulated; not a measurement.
{"formula": "PtAu4", "space_group": "I4/m", "property": "optical response and colour of a metal", "method": {"name": "r²SCAN", "program": "dft", "known_error": "In our tests on 21 metals, its reflectance near 633 nm missed the measured one by 4 percentage points in the median, but by 19 to 28 in copper, TiN and AuAl₂, and in an earlier test by 38 in VN."}, "notes": ["The spectrum is that of independent particles, without local fields or spin–orbit coupling. The free electrons' damping isn't calculated, but taken as 0.1 eV. The transitions between bands are smeared by 0.1 eV, and their lifetimes, which would smooth peaks and dips, are left out.", "A reflectance is a flat surface's at normal incidence, and the colour is that of its mirror reflection in daylight. They and ε are means over polarisations. The film is free-standing and has that mean ε, and the sunlight is AM1.5G. The sphere is far smaller than the wavelength, and a value for a range is a mean over photon energy.", "r²SCAN puts the filled d bands of Au too high, so any transitions from them begin too low, in a true metal by some tenths of an eV.", "The lowest plasmon is taken as the first energy at which ε₁ rises through zero with an ε₂ under 2, or under 5 if that zero is sharp. The strongest peak of energy loss can lie far higher. Over 8 eV ε₁ often grazes zero, so the plasmon can be many eV wide, and another zero could have counted. Its energy hasn't been tested against measurement."], "structure": {"cell": {"a": 6.437, "c": 4.104}, "sites": [["Pt", "2a", 0, 0, 0], ["Au", "8h", 0.2018, 0.3988, 0]], "relaxed_in": "r²SCAN", "starting_structure": "a calculated one from the Alexandria database"}, "values": {"unscreened_plasma_energy_of_free_electrons_eV": 7.36, "least_unscreened_plasma_energy_over_polarisations_eV": 7.27, "polarisation_of_plasmon_and_onset": "none, as they are those of the mean ε", "lowest_plasmon_eV": 23.73, "interband_onset_eV": null, "reflectance_percent": {"450 nm": 53, "550 nm": 55, "633 nm": 56, "650 nm": 57}, "permittivity_at_633_nm": {"ε1": -4.7, "ε2": 14}, "interband_ε2": {"0.5 eV": 21, "0.75 eV": 7.1, "1 eV": 8.2, "1.25 eV": 12, "1.5 eV": 12, "2 eV": 14, "3 eV": 10, "5 eV": 5.0}, "plasmonic_quality_−ε1/ε2_at_633_nm": 0.33, "colour_CIELAB": {"L*": 79, "a*": 0, "b*": 1, "C*": 1}, "sunlight_absorbed_by_an_opaque_piece_percent": 32, "daylight_through_a_10_nm_film_percent": 30, "width_of_hyperbolic_range_eV": 0.0, "absorption_of_a_small_sphere_in_water_um2_per_um3": {"400 to 700 nm": 21, "700 to 1350 nm": 5.8}, "mean_interband_ε2_from_800_to_2500_nm": 10}, "ground_state": {"method": "r²SCAN", "program": "dft", "energy_above_hull_meV_per_atom": 22, "magnetic_order": "none"}, "notes_on_the_results": {"notes": ["The free electrons' plasma energy is 7.36 eV (7.4 across c and 7.3 along c). The mean ε₁ first rises through zero at 4.96 eV, but with an ε₂ of 5.1 that is too damped to count as a plasmon. The lowest zero that is sharp, or has little loss, is the plasmon at 23.73 eV.", "Up to 8 eV, the mean ε₂ of the transitions between bands has a local peak of 14 at 2.2 eV. It is already over 1 at 0.3 eV, the lowest energy that is looked at, so no onset is given. A clear window, in which it stays under 1 just above the plasmon, is looked for only where the plasmon lies under 5 eV.", "At 633 nm, depending on the polarisation, it reflects 55% across c and 58% along c, a contrast of 3 points.", "The absorption of a small sphere of it in water has no strong, clear peak between 0.5 and 5 eV, but rises to 70 μm² per μm³ by 5 eV. The sphere's plasmon needs ε₁ near −3.5 and a small ε₂.", "From 4.86 eV to 5.04 eV, ε₁ is negative for one polarisation and positive for another. But to count as hyperbolic it has to be larger in size than ε₂ in both, and no such range is 0.05 eV wide. Within that stretch it comes nearest at 4.93 eV, where ε is −0.17 + 5.1i across c and 0.17 + 5.1i along c."]}, "run_times": {"this_property": ["r²SCAN single point with independent-particle optics (5 atoms, 768 k-points, 384-point k-mesh for the optics, 81 bands, k·p interpolation between the k-points): 30 s on 4 vCPUs (AMD EPYC)."]}}